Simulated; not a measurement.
{"formula": "LaTh3Bi4", "space_group": "Cmmm", "property": "relaxed structure and formation energy", "method": {"name": "r²SCAN+rVV10", "program": "our DFT code"}, "notes": ["A learned potential took the relaxation's first steps, and DFT finished it. No distortion of lower symmetry was looked for, except any that an order of spins or orbitals brings, so the crystal may be unstable against one.", "The values with spin–orbit coupling rest on a further run, with no atom moved. All the others leave it out. In our tests on ThN and ThTe, the coupling raised the formation energy by 0.01 eV per atom in our DFT code, but by 0.06 and 0.03 in VASP.", "The hull is built from a list of measured and predicted phases of these elements, in the same method. Most of those were relaxed by a learned potential and then loosely by DFT, which in a few left the potential's cell as it was.", "In our tests the cohesive energies of Th to Cm missed by up to 1 eV per atom.", "Without spin–orbit coupling, which lowers free atoms of Tl, Pb, Bi and Po, the cohesive energy is too high.", "The states at the Fermi level are averaged over about 0.1 eV.", "A label such as Th1 counts that element's sites, in the structure's order.", "The formation energy is relative to double hcp La, fcc Th and rhombohedral Bi.", "Our list of phases has no other structure of this formula, so none was compared.", "Thorium has no stable isotope, so this crystal is radioactive."], "values": {"formation_energy_eV_per_atom": -0.891, "energy_above_hull_meV_per_atom": 10, "cohesive_energy_eV_per_atom": 5.08, "band_gap_eV": 0.0, "states_at_fermi_level_per_eV_per_atom": 0.66, "unenhanced_sommerfeld_coefficient_mJ_per_K2_per_mol_of_atoms": 1.55, "density_g_per_cm3": 10.13, "volume_Å3_per_atom": 34.25, "magnetic_order": "none", "formation_energy_with_spin_orbit_eV_per_atom": -0.875, "band_gap_with_spin_orbit_eV": 0.0, "states_at_fermi_level_with_spin_orbit_per_eV_per_atom": 0.68, "dimensions_of_bonding": 3, "is_polar": false, "nearest_neighbours_Å": {"Th–Bi": 3.23, "La–Bi": 3.26}, "neighbours": {"La": "6 Bi (2 at 3.26 and 4 at 3.27 Å) [octahedron]", "Th1": "6 Bi at 3.23 Å [octahedron]", "Th2": "6 Bi at 3.25 Å [octahedron]", "Bi1": "4 Th (2 at 3.23 and 2 at 3.25 Å) and 2 La at 3.27 Å", "Bi2": "5 Th (1 at 3.23 and 4 at 3.25 Å) and 1 La at 3.26 Å"}, "lowest_mixture_of_other_formulas": [{"formula": "La2ThBi3", "space_group": "Fddd", "share_of_atoms": 0.375, "formation_energy_eV_per_atom": -1.142, "structure_is_from": "Alexandria"}, {"formula": "Th5Bi4", "space_group": "P6_3/mcm", "share_of_atoms": 0.352, "formation_energy_eV_per_atom": -0.709, "structure_is_by_analogy": true}, {"formula": "Th3Bi4", "space_group": "I-43d", "share_of_atoms": 0.273, "formation_energy_eV_per_atom": -0.816, "structure_is_from": "the Materials Project"}], "energy_above_that_mixture_meV_per_atom": 10}, "structure": {"cell": {"a": 9.193, "b": 12.989, "c": 4.59}, "sites": [["La", "2a", 0, 0, 0], ["Th", "2b", 0.5, 0, 0], ["Th", "4f", 0.25, 0.25, 0.5], ["Bi", "4h", 0.253, 0, 0.5], ["Bi", "4i", 0, 0.2512, 0]], "relaxed_in": "r²SCAN+rVV10", "before_relaxation": {"source": "a calculated one from the Alexandria database", "space_group": "Cmmm", "cell": {"a": 9.263, "b": 13.063, "c": 4.609}, "sites": [["La", "2a", 0, 0, 0], ["Th", "2b", 0.5, 0, 0], ["Th", "4f", 0.25, 0.25, 0.5], ["Bi", "4h", 0.2529, 0, 0.5], ["Bi", "4i", 0, 0.2512, 0]]}}, "notes_on_the_results": {"notes": ["The relaxed crystal is itself among the listed phases, one from Alexandria.", "No lower state came from starting with parallel or opposed spins."], "on_the_method": {"known_error": "On compounds with a large volume per atom in our tests, it missed measured formation enthalpies by 0.06 eV per atom and volumes by 1.7% on average. Its competing phases and elements may have used any of our builds. Put on one zero, their energies agreed within 0.13 meV per atom in nine of ten, but about one magnetic run in fifty ended in another state."}}, "run_times": {"relaxation_and_ground_state": ["The learned potential PET-MAD, first guess at the structure, which DFT may not use (8 atoms): 12 s on 4 vCPUs (AMD EPYC).", "Our DFT code, r²SCAN+rVV10 single point, 8 runs (8 atoms): from 13 s (120 k-points, light settings) to 27 s (120 k-points, spin-polarised, light settings) on 4 vCPUs (Intel Xeon), summing to 2.7 min.", "Our DFT code, r²SCAN+rVV10 single point, 5 runs: from 6 s (8 atoms, 120 k-points, spin-polarised, light settings) to 41 s (16 atoms, 60 k-points, spin-polarised, light settings) on 16 vCPUs (Intel Xeon), summing to 1.7 min.", "Our DFT code, r²SCAN+rVV10 relaxation (8 atoms, 128 k-points, 4 steps): 13 s on 16 vCPUs (Intel Xeon).", "Our DFT code, r²SCAN+rVV10 single point with band energies (8 atoms, 180 k-points, bands at 150 k-points): 12 s on 16 vCPUs (Intel Xeon).", "Our DFT code, r²SCAN+rVV10 single point with density of states (8 atoms, 105 k-points, 840-point k-mesh for the density of states): 9 s on 16 vCPUs (AMD EPYC).", "Our DFT code, r²SCAN+rVV10+SOC single point with density of states (8 atoms, 105 k-points, 840-point k-mesh for the density of states): 54 s on 16 vCPUs (Intel Xeon).", "Together these used 62 vCPU-minutes."]}}